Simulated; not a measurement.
{"formula": "Rb6Au2Br3Cl", "space_group": "C2/m", "property": "effective masses", "method": {"name": "r²SCAN+rVV10 without spin–orbit coupling or phonons, as the bare bands' conductivity masses, averaged over each edge's carriers at 300 K", "program": "The DFT code and BoltzTraP2 26.3.1", "known_error": "We have no test on bands as narrow as its holes', whose masses depend strongly on the functional, and whose real carriers often hop as small polarons, while in our tests the electrons' masses of 12 semiconductors were 8% off HSE06's."}, "notes": ["A carrier's mass is the harmonic mean over directions.", "The distance to the next band is the least at one k-point, among the states within 0.1 eV of the edge.", "Spin–orbit coupling on its heavy atoms can change the masses markedly.", "Values are capped at 50 mₑ. A heavier mass is only rough, and the interpolation's noise can make it far too light.", "Coordinates of k are in the reciprocal axes of the conventional cell.", "The remaining notes are on the crystal's structure and ground state.", "In our tests on compounds of Rh, Ir, Pd, Pt or Au with oxygen or a halogen, the gap in r²SCAN+rVV10 was typically 30 to 50% narrower than HSE06's, which may itself be too wide."], "structure": {"cell": {"a": 20.983, "b": 4.791, "c": 9.654, "beta": 103.57}, "sites": [["Rb", "4i", 0.1632, 0, 0.5833], ["Rb", "4i", 0.1657, 0, 0.0886], ["Rb", "4i", 0.4995, 0, 0.7406], ["Au", "4i", 0.3328, 0, 0.1626], ["Br", "2a", 0, 0, 0], ["Br", "4i", 0.3322, 0, 0.6619], ["Cl", "2c", 0, 0, 0.5]], "relaxed_in": "r²SCAN+rVV10", "starting_structure": "a calculated one from the Alexandria database"}, "values": {"electron_mass_mₑ": 0.76, "electron_masses_by_direction_mₑ": {"along b": 0.58, "at 22° from the normal to the ab plane": 0.64, "along [10−1]": 1.5}, "electron_density_of_states_mass_mₑ": 0.84, "effective_density_of_conduction_states_at_300_K_per_cm3": 1.9e+19, "conduction_bottom_at": "zone-boundary point k = (1, 0, −0.5)", "distance_to_the_next_conduction_band_eV": 0.08, "hole_mass_mₑ": 5.1, "hole_masses_by_direction_mₑ": {"along b": 1.8, "along a": 42, "normal to the ab plane": "over 50"}, "hole_density_of_states_mass_mₑ": 10, "effective_density_of_valence_states_at_300_K_per_cm3": 7.9e+20, "valence_top_at": "near k = (1, 0.42, −0.5)", "distance_to_the_next_valence_band_eV": 0.0}, "ground_state": {"method": "r²SCAN+rVV10", "program": "dft", "energy_above_hull_meV_per_atom": 45, "magnetic_order": "none"}, "notes_on_the_results": {"notes": ["Holes, whose edge lies at a point near k = (1, 0.42, −0.5): 1.80 mₑ along b, 42.3 along a and 250 normal to the ab plane, with a harmonic mean of 5.15. Their density-of-states mass, with all bands and valleys, is 9.99 mₑ. At the edge's own wavevector, the next band lies 0.12 eV lower. Among the states within 0.1 eV of the edge, that vertical distance falls to zero."]}, "run_times": {"this_property": ["r²SCAN+rVV10 single point with band energies, 6 runs (12 atoms, 24 k-points): from 7 s (bands at 40 k-points) to 26 s (bands at 320 k-points) on 16 vCPUs (Intel Xeon), summing to 1.9 min.", "r²SCAN+rVV10 single point with band energies (12 atoms, 24 k-points, bands at 1 k-point): 14 s on 4 vCPUs (Intel Xeon).", "BoltzTraP2, band interpolation and Boltzmann transport (12 atoms, 4 bands, 651 irreducible k-points): 19 s on 4 vCPUs (AMD EPYC).", "Together these used 32 vCPU-minutes."]}}